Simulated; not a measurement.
{"formula": "CuMo3S4", "space_group": "P-1", "property": "relaxed structure and formation energy", "method": {"name": "r²SCAN", "program": "dft", "known_error": "On compounds other than oxides and halides in our tests, it missed measured formation enthalpies by 0.06 eV per atom and volumes by 1.6% on average. Its competing phases and elements may have used any of our builds. Put on one zero, their energies agreed within 0.13 meV per atom in nine of ten, but about one magnetic run in fifty ended in another state."}, "notes": ["A learned potential took the relaxation's first steps, and DFT finished it. No distortion of lower symmetry was looked for, except any that an order of spins or orbitals brings, so the crystal may be unstable against one.", "The hull is built from a list of measured and predicted phases of these elements, in the same method. Most of those were relaxed by a learned potential and then loosely by DFT, which in a few left the potential's cell as it was.", "In our tests the cohesive energies of 22 transition metals missed by 0.4 eV per atom on average, and a compound carries its elements' errors in proportion.", "The states at the Fermi level are averaged over about 0.1 eV.", "A label such as Mo1 counts that element's sites, in the structure's order.", "The formation energy is relative to fcc Cu, bcc Mo and orthorhombic S₈.", "Our list of phases has no other structure of this formula, so none was compared."], "values": {"formation_energy_eV_per_atom": -0.709, "energy_above_hull_meV_per_atom": 24, "cohesive_energy_eV_per_atom": 4.78, "band_gap_eV": 0.0, "states_at_fermi_level_per_eV_per_atom": 0.61, "unenhanced_sommerfeld_coefficient_mJ_per_K2_per_mol_of_atoms": 1.43, "density_g_per_cm3": 5.82, "volume_Å3_per_atom": 17.1, "magnetic_order": "none", "dimensions_of_bonding": 3, "is_polar": false, "nearest_neighbours_Å": {"Cu–S": 2.29, "Mo–S": 2.4}, "neighbours": {"Cu": "4 S at 2.29 to 2.43 Å, 1 Cu at 2.59 Å and 1 Mo at 3.03 Å [CuS₄, with angles of 94 to 126°]", "Mo1 and Mo2": "5 S at 2.40 to 2.55 Å and 5 Mo (4 at 2.64 to 2.75 and 1 at 3.22 to 3.34 Å)", "Mo3": "5 S at 2.40 to 2.52 Å, 5 Mo (4 at 2.66 to 2.75 and 1 at 3.32 Å) and 1 Cu at 3.03 Å", "S1": "4 Mo at 2.40 to 2.49 Å", "S2": "2 Cu at 2.34 and 2.43 Å and 3 Mo (1 at 2.46, 1 at 2.49 and 1 at 2.51 Å)", "S3 and S4": "1 Cu at 2.29 to 2.30 Å and 4 Mo at 2.40 to 2.55 Å"}, "lowest_mixture_of_other_formulas": [{"formula": "MoS2", "space_group": "P6_3/mmc", "share_of_atoms": 0.75, "formation_energy_eV_per_atom": -0.977, "structure_is_from": "the Materials Project"}, {"formula": "Cu", "share_of_atoms": 0.125}, {"formula": "Mo", "share_of_atoms": 0.125}], "energy_above_that_mixture_meV_per_atom": 24}, "measured": ["Measured on Cu2Mo6S8 (rhombohedral Chevrel phase, R-3): density 5.82 g/cm³."], "structure": {"cell": {"a": 6.455, "b": 6.578, "c": 6.556, "alpha": 97.43, "beta": 96.84, "gamma": 92.54}, "sites": [["Cu", "2i", 0.1586, 0.4062, 0.4399], ["Mo", "2i", 0.2253, 0.0444, 0.9069], ["Mo", "2i", 0.4071, 0.7232, 0.035], ["Mo", "2i", 0.4569, 0.0995, 0.2794], ["S", "2i", 0.1395, 0.885, 0.2141], ["S", "2i", 0.2034, 0.698, 0.6906], ["S", "2i", 0.2716, 0.3779, 0.1192], ["S", "2i", 0.3703, 0.2155, 0.6397]], "relaxed_in": "r²SCAN", "before_relaxation": {"source": "a calculated one from the Materials Cloud three-dimensional crystals database, as copied in the data set Massive Atomic Diversity", "space_group": "P-1", "cell": {"a": 6.372, "b": 6.462, "c": 6.481, "alpha": 97.38, "beta": 95.86, "gamma": 92.17}, "sites": [["Cu", "2i", 0.1597, 0.4057, 0.4421], ["Mo", "2i", 0.2176, 0.0439, 0.9075], ["Mo", "2i", 0.4077, 0.7165, 0.0352], ["Mo", "2i", 0.4543, 0.1015, 0.286], ["S", "2i", 0.1397, 0.8835, 0.2186], ["S", "2i", 0.2047, 0.6987, 0.6914], ["S", "2i", 0.2666, 0.3774, 0.119], ["S", "2i", 0.3692, 0.217, 0.6446]]}}, "notes_on_the_results": {"notes": ["Through its 4 S, Cu shares edges with 1 Cu and 1 Mo, and corners with 12 Mo. Through its 5 S, Mo1 shares edges with 5 Mo, and corners with 4 Cu and 4 Mo (Mo–S–Mo 130 to 135°). Through its 5 S, Mo2 shares edges with 5 Mo, and corners with 5 Cu and 4 Mo (Mo–S–Mo 130 to 132°). Through its 5 S, Mo3 shares edges with 1 Cu and 5 Mo, and corners with 3 Cu and 4 Mo (Mo–S–Mo 130 to 135°).", "No lower state came from starting with parallel or opposed spins."]}, "run_times": {"relaxation_and_ground_state": ["r²SCAN single point, 12 runs: from 7 s (16 atoms, 128 k-points, light settings) to 34 s (32 atoms, 64 k-points, spin-polarised, light settings) on 16 vCPUs (AMD EPYC), summing to 3.4 min.", "r²SCAN relaxation (16 atoms, 144 k-points, 7 steps): 29 s on 16 vCPUs (AMD EPYC).", "r²SCAN single point with band energies (16 atoms, 180 k-points, bands at 454 k-points): 28 s on 16 vCPUs (AMD EPYC).", "Together these used 69 vCPU-minutes."]}}